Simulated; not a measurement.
{"formula": "MgSnO3", "space_group": "R3c", "property": "phonon spectrum", "method": {"name": "harmonic phonons by finite displacements in r²SCAN", "program": "The DFT code for the forces and phonopy 4.13 for the interpolation, with our own scripts for the force constants and sums", "known_error": "In our tests of r²SCAN on insulators without moments, the highest optical frequency at Γ, without any longitudinal shift, was typically 1.3% from the measured one (91 crystals) and the entropy at 298 K 1.2% (62), with nine in ten within about 6 and 4%, but one soft polar mode was 30% too low."}, "notes": ["The force constants are from frozen waves at 4 distinct wavevectors, on a superlattice that is at least 10 Å across.", "The LO–TO splitting is from Born charges and ε∞ found by perturbation theory with r²SCAN.", "The optical frequencies at Γ are without the shift of the longitudinal modes.", "The sums over the modes are given whether or not the crystal survives to each temperature, and leave out anharmonicity and thermal expansion.", "An instability between the calculated wavevectors could be missed, as could a weak one to a uniform strain.", "The Debye temperature is that of a Debye spectrum with the same mean frequency, and can lie far from the usual one, which rests on the sound waves.", "The dispersion's lines are in the reciprocal axes of the conventional cell, and run from Γ up to the wave that doubles the primitive cell. A point with * is interpolated, which is least sure for the lowest branches, and can make a real mode imaginary. At ζ = 0 the longitudinal modes have their shift for that direction.", "Wavevectors q are in the reciprocal axes of the conventional cell.", "The values leave out spin–orbit coupling.", "The remaining notes are on the crystal's structure and ground state.", "The gap in r²SCAN is typically 20 to 30% too narrow, by our tests."], "values": {"has_imaginary_modes": false, "highest_frequency_cm-1": 728, "optical_frequencies_at_gamma_cm-1": [195, 222, 222, 263, 283, 283, 304, 304, 309, 312, 312, 366, 373, 373, 426, 433, 433, 459, 479, 479, 527, 535, 535, 590, 649, 649, 699], "highest_longitudinal_frequency_at_gamma_cm-1": 728, "frequencies_at_zone_boundary_cm-1": {"q = (0, 1/2, 1)": [119, 130, 148, 159, 174, 209, 266, 275, 279, 290, 304, 319, 327, 347, 364, 368, 413, 416, 426, 459, 472, 502, 503, 510, 571, 604, 617, 633, 693, 699], "q = (1/2, 0, 1/2)": [137, 137, 143, 143, 177, 177, 272, 272, 301, 301, 320, 320, 337, 337, 357, 357, 400, 400, 436, 436, 486, 486, 513, 513, 576, 576, 617, 617, 710, 710], "q = (0, 0, 3/2)": [141, 141, 141, 141, 173, 173, 290, 290, 305, 305, 305, 305, 361, 361, 361, 361, 417, 417, 447, 447, 447, 447, 520, 520, 602, 602, 602, 602, 709, 709]}, "dispersion_cm-1": {"(ζ, 0, 0)": {"ζ = 0": [0, 0, 0, 195, 222, 224, 263, 283, 298, 304, 306, 309, 312, 312, 366, 373, 384, 425, 433, 455, 459, 479, 522, 527, 535, 590, 608, 649, 699, 728], "ζ = 3/4*": [110, 114, 159, 168, 181, 185, 271, 285, 287, 301, 307, 321, 338, 357, 363, 367, 391, 407, 438, 458, 472, 480, 512, 519, 571, 585, 614, 628, 702, 710], "ζ = 3/2": [119, 130, 148, 159, 174, 209, 266, 275, 279, 290, 304, 319, 327, 347, 364, 368, 413, 416, 426, 459, 472, 502, 503, 510, 571, 604, 617, 633, 693, 699]}, "(ζ, ζ, 0)": {"ζ = 0": [0, 0, 0, 195, 222, 224, 263, 283, 298, 304, 306, 309, 312, 312, 366, 373, 384, 425, 433, 455, 459, 479, 522, 527, 535, 590, 608, 649, 699, 728], "ζ = 1/3*": [132, 133, 142, 155, 176, 179, 268, 272, 286, 304, 315, 316, 335, 350, 356, 372, 396, 404, 435, 436, 487, 494, 509, 511, 577, 592, 611, 627, 702, 704], "ζ = 1/2": [119, 130, 148, 159, 174, 209, 266, 275, 279, 290, 304, 319, 327, 347, 364, 368, 413, 416, 426, 459, 472, 502, 503, 510, 571, 604, 617, 633, 693, 699]}, "(0, 0, ζ)": {"ζ = 0": [0, 0, 0, 195, 222, 222, 277, 283, 283, 304, 304, 312, 312, 366, 373, 373, 403, 425, 433, 433, 479, 479, 499, 527, 535, 535, 649, 649, 699, 719], "ζ = 3/4*": [78, 78, 120, 187, 193, 193, 269, 289, 289, 309, 309, 332, 332, 339, 374, 374, 405, 428, 435, 435, 469, 469, 508, 525, 556, 556, 638, 638, 702, 716], "ζ = 3/2": [141, 141, 141, 141, 173, 173, 290, 290, 305, 305, 305, 305, 361, 361, 361, 361, 417, 417, 447, 447, 447, 447, 520, 520, 602, 602, 602, 602, 709, 709]}}, "density_of_states": {"bin_width_cm-1": 40, "percent_of_modes": [0, 1, 3, 8, 8, 1, 6, 14, 9, 8, 7, 5, 11, 1, 6, 7, 0, 6, 0]}, "mean_frequency_cm-1": 386, "mean_frequency_by_element_cm-1": {"Mg": 334, "Sn": 213, "O": 460}, "debye_temperature_of_the_mean_frequency_K": 740, "widest_gap_cm-1": 44, "branch_groups": [{"branches": 6, "range_cm-1": [0, 224], "kinetic_energy_percent": {"Sn": 74, "O": 15, "Mg": 11}}, {"branches": 18, "range_cm-1": [261, 527], "kinetic_energy_percent": {"O": 64, "Mg": 29}}, {"branches": 4, "range_cm-1": [535, 649], "kinetic_energy_percent": {"O": 94}}, {"branches": 2, "range_cm-1": [693, 728], "kinetic_energy_percent": {"O": 93}}], "zero_point_energy_meV_per_atom": 71.7, "vibrational_free_energy_meV_per_atom": {"50 K": 72, "100 K": 71, "200 K": 65, "298 K": 51, "600 K": -24, "1000 K": -178}, "vibrational_entropy_J_per_K_mol_atoms": {"50 K": 0.5, "100 K": 2.8, "200 K": 9.5, "298 K": 16.1, "600 K": 30.8, "1000 K": 42.9}, "isochoric_heat_capacity_J_per_K_mol_atoms": {"50 K": 1.5, "100 K": 5.8, "200 K": 14.0, "298 K": 18.5, "600 K": 23.0, "1000 K": 24.2}, "isochoric_specific_heat_at_298_K_J_per_g_K": 0.485, "mean_on_site_force_constant_N_per_m": {"Mg": 174, "Sn": 422, "O": 221}, "rms_displacement_along_one_axis_at_298_K_Å": {"Mg": 0.069, "Sn": 0.053, "O": 0.069}, "rms_displacement_along_one_axis_at_0_K_Å": {"Mg": 0.049, "Sn": 0.029, "O": 0.052}, "rms_displacement_by_axis_at_298_K_Å": {"Mg": {"c": 0.073, "perpendicular to c": 0.068}, "Sn": {"c": 0.054, "perpendicular to c": 0.053}, "O": {"c": 0.072, "perpendicular to c": 0.067}}}, "structure": {"cell": {"a": 5.238, "c": 14.04}, "sites": [["Mg", "6a", 0, 0, 0], ["Sn", "6a", 0, 0, 0.2091], ["O", "18b", 0.0355, 0.3635, 0.2741]], "relaxed_in": "r²SCAN", "starting_structure": "a calculated one from the Alexandria database"}, "ground_state": {"method": "r²SCAN", "program": "dft", "energy_above_hull_meV_per_atom": 6, "magnetic_order": "none"}, "notes_on_the_results": {"notes": ["The zone's boundary is listed only where a wave doubles the cell. The softest mode there has 78% of its kinetic energy on Sn and 15% on O. Sn moves furthest."]}, "run_times": {"this_property": ["r²SCAN single point, 11 runs (10 atoms, 200 k-points): 9 to 31 s each on 4 vCPUs (AMD EPYC), summing to 4.2 min.", "r²SCAN single point, 35 runs (20 atoms, 100 k-points): 10 to 15 s each on 16 vCPUs (AMD EPYC), summing to 7.5 min.", "r²SCAN DFPT permittivity and Born charges with their ground state (10 atoms, 108 k-points, further k-points of its own for the field's response): 30 s on 4 vCPUs (AMD EPYC).", "phonopy, phonon spectrum and thermal properties from given force constants (10 atoms): 3 s on 4 vCPUs (AMD EPYC).", "phonopy, phonon density of states from given force constants (10 atoms): 2 s on 4 vCPUs (AMD EPYC).", "phonopy, phonon dispersion from given force constants (10 atoms): 1 s on 4 vCPUs (AMD EPYC).", "Together these used 2.3 vCPU-hours."]}}